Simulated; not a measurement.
{"title": "On fluorinated α-Al₂O₃(0001), with 15.3 F per nm², Al(CH₃)₃ hands one CH₃ to one Al atom, and leaves with one of the surface's halogen atoms", "sort": "barrier of a ligand exchange", "process": "A model of a step in thermal atomic layer etching. Materials and reagents are varied systematically, so this pair needn't be a known or workable etch.", "equation": "F* + Al(CH₃)₃ → CH₃* + AlF(CH₃)₂", "notation": "A star marks what is bound to the surface. Each gas is the one written molecule, though some would condense or form dimers, as those of Al and Ga do strongly.", "surface": "fluorinated α-Al₂O₃(0001), with 15.3 F per nm². The reacting atom is one of the top Al atoms, chosen for its bonds to F. It starts with 3 O and 3 F as neighbours, of which no F is terminal. Only paths that hand the ligand to that atom were searched.", "series": [{"series": "On fluorides and fluorinated surfaces, Al(CH₃)₃ hands one CH₃ to a metal atom, and leaves with one of the surface's halogen atoms", "what_changes": "the surface", "here": "fluorinated α-Al₂O₃(0001), with 15.3 F per nm²"}, {"series": "On surfaces of Al₂O₃ that end in a halide, Al(CH₃)₃ hands one CH₃ to a metal atom, and leaves with one of the surface's halogen atoms", "what_changes": "the face or the site", "here": "fluorinated α-Al₂O₃(0001), with 15.3 F per nm²"}, {"series": "On fluorinated α-Al₂O₃(0001), with 15.3 F per nm², a reagent hands one CH₃ to one Al atom, and leaves with one of the surface's halogen atoms", "what_changes": "the reagent", "here": "Al(CH₃)₃"}, {"series": "On fluorinated α-Al₂O₃(0001), with 15.3 F per nm², M(CH₃)₃ hands one CH₃ to one Al atom, and leaves with one of the surface's halogen atoms", "what_changes": "the central atom M", "here": "Al"}, {"series": "On fluorinated α-Al₂O₃(0001), with 15.3 F per nm², a compound of Al hands one CH₃ to one Al atom, and leaves with one of the surface's halogen atoms", "what_changes": "the ligands that stay", "here": "Al(CH₃)₃"}, {"series": "On fluorinated α-Al₂O₃(0001), with 15.3 F per nm², Al(CH₃)₂L hands one L to one Al atom, and leaves with one of the surface's halogen atoms", "what_changes": "the ligand L", "here": "CH₃"}, {"series": "On fluorinated α-Al₂O₃(0001), with 15.3 F per nm², Al(CH₃)₃ hands one CH₃ after another to one Al atom", "what_changes": "the number that the atom has already", "here": 0}, {"series": "On fluorinated α-Al₂O₃(0001), with 15.3 F per nm², AlL₃ hands one L to one Al atom, and leaves with one of the surface's halogen atoms", "what_changes": "the ligand L", "here": "CH₃"}], "method": {"slab": "The slab was cut from the bulk crystal, with 4 Al–O₃–Al layers, of which the lowest is held. Each outer Al and its three O were replaced by three F. Its back has the same ending, which is held too. For this record DFT relaxed all but the 28 held atoms of the slab's 126 (Al₄₂O₄₂F₄₂), in a periodic cell of 12.58 by 12.58 Å at 120° (1.37 nm²) that is 22.5 Å high.", "dft": "Plane-wave PAW DFT, with a cutoff of 570 eV (around which the plane waves fade out), the Γ point alone, Gaussian smearing of 0.02 eV and a dipole correction. Each gas is one molecule in a box, at the same cutoff. Structures were converged on r²SCAN+rVV10's own forces, to 0.03 eV/Å unless a doubt says otherwise, by our optimiser, in which a learned potential only chooses the next point. Each energy is then a single point with a search for lower electronic states, magnetic ones included. The values in HSE06-D3(BJ), rev-vdW-DF2, RPBE and ωB97M-V are such single points on r²SCAN+rVV10's structures, and not those methods' own minima or saddles. RPBE has no dispersion term, so can put a state that dispersion binds, as it does a large adsorbed molecule, far too high.", "search": "Paths were searched with the potential PET-MAD (PET-MAD-S 1.6, learned from r²SCAN without spin), with D3(BJ) added. From 48 choices of reacting atoms it relaxed 218 poses with the bonds half made, tried to climb from 40 of them to saddles, and drove the bonds from 20 other starts, and found 25 paths, repeats included. The choices were of these sorts: Al goes to a bridging F of the same Al atom; Al goes to a bridging F that isn't bonded to that Al atom. 2 of the lowest paths were then tried in DFT. The record gives one that runs downhill from the gas if there is one, and otherwise the lowest, preferring those without side reactions. Each saddle has a negative curvature in DFT, and was followed down on both sides. A lower path, or another reaction altogether, may exist. Any barrier between the gas and the path's start wasn't searched for in DFT. Where a path's products lie above its saddle, it was ranked mostly by their energy in the potential. The potential also searched for deeper bound states, from about 30 starts in which the ligand had already passed. By the potential, none was deep enough for its rise to the products to exceed the path's largest.", "zero_point_terms": "They are harmonic, from the vibrations of 19 atoms at and around the reacting bonds, with all the others held. None is given for a value whose free molecule isn't wholly among those atoms.", "warnings": "The optimiser's points go through the program's interface for dynamics, which can warn of a trajectory's energy whenever the search jumps to an unrelated structure. A real change of electronic state at a given structure shows against its single point, and is then listed as a doubt."}, "known_errors": ["This sort missed our check against the temperatures at which chlorosilanes begin to exchange Cl for F on fluoride powders, which tests only an order. Over 14 cases, the path's highest point over the free reagent in r²SCAN+rVV10 put 16 of 22 like pairs (73%) in the measured order, where the mark was 75% and chance gives 50%. No other reagent or sort of surface was tested. Si(CH₃)₄, which doesn't react, lay above SiCl₄ on 5 of the 5 fluorides that have both values, where the mark was 5 of 6. No single step's measured barrier was found.", "A search with twice the effort and another seed led DFT to a highest saddle or a product over 0.1 eV lower in 8 of 28 repeated cases (by up to 1.19 eV), and to another sort of outcome in 3. On bare oxides alone, it found a lower one in 4 of 7. A finer k-mesh changed 14 cases' energies by 0.003 eV on average (0.4% of their mean size), and by at most 0.01.", "Molecules and crystals passed our check of the changes between like cases, against measured or tabulated enthalpies, which include the vibrations that these energies lack. r²SCAN+rVV10's mean errors, with their shares of the enthalpies' mean size, were 0.17 eV (5%) for 19 sublimations of halides, 0.10 eV (9%) for 13 gaseous dimers and adducts, 0.31 eV (33%) for 9 gas reactions that each exchange two to four F for Cl (half of it from InF₃ alone) and 0.33 eV (35%) for 4 reactions that form gaseous acetylacetonates. In the first two groups its values mostly lie above the enthalpies. On r²SCAN+rVV10's structures the four shares were 4, 8, 50 and 52% in HSE06-D3(BJ); 11, 10, 39 and 46% in rev-vdW-DF2; 43, 42, 41 and 53% in RPBE; 4, 5, 35 and 24% in ωB97M-V.", "Energies are electronic ones, extrapolated to no smearing, with no zero-point, thermal or entropy terms and no spin–orbit coupling. They hold for this slab and coverage, and the slab's size wasn't varied for this case."], "doubts": ["Its metal atoms are sixfold, under a closed layer of bridging F, so it's probably far less reactive than a rough fluorinated surface.", "Some of these results are doubtful; see the notes after them."], "reacting_bonds": {"site_and_mechanism": "Al goes to a bridging F of the same Al atom", "bonds_to_form": ["C132–Al104", "Al127–F120"], "bonds_to_break": ["Al127–C132"], "bonds_free_to_break_or_stay": ["F120–Al92", "F120–Al104"]}, "outcome": "One saddle was found on the path. The step's largest rise is from the path's start to the products apart.", "values": [{"quantity": "barrier", "definition": "The energy of the saddle less that of the path's start.", "eV": {"r²SCAN+rVV10": 1.42, "HSE06-D3(BJ)": 1.51, "rev-vdW-DF2": 1.39, "RPBE": 1.63, "ωB97M-V": 1.39}, "agreement": "The slab's 4 methods with dispersion span 0.12 eV, or 8% of r²SCAN+rVV10's value.", "zero_point_term_to_add_eV": {"r²SCAN+rVV10": -0.01}}, {"quantity": "saddle's energy from the gas", "definition": "The energy of the saddle less that of the reactants apart. It's negative where the saddle lies below the gas's level.", "eV": {"r²SCAN+rVV10": 1.01, "HSE06-D3(BJ)": 1.02, "rev-vdW-DF2": 1.04, "RPBE": 1.87, "ωB97M-V": 0.96}, "agreement": "The slab's 4 methods with dispersion agree on the sign, and span 0.08 eV, or 8% of r²SCAN+rVV10's value. RPBE, without dispersion, has the same sign as r²SCAN+rVV10."}, {"quantity": "reverse barrier", "definition": "The energy of the saddle less that of the path's end.", "eV": {"r²SCAN+rVV10": 0.67, "HSE06-D3(BJ)": 0.72, "rev-vdW-DF2": 0.84, "RPBE": 1.26, "ωB97M-V": 0.72}, "agreement": "The slab's 4 methods with dispersion span 0.17 eV, or 25% of r²SCAN+rVV10's value.", "zero_point_term_to_add_eV": {"r²SCAN+rVV10": 0.0}}, {"quantity": "largest rise", "definition": "Each method's own largest rise from one state to a later one, between the reactants and the products, among the states that it calculated. In r²SCAN+rVV10 it's from the path's start to the products apart.", "eV": {"r²SCAN+rVV10": 2.59, "HSE06-D3(BJ)": 2.58, "rev-vdW-DF2": 2.1, "RPBE": 1.87, "ωB97M-V": 2.47}, "agreement": "The slab's 4 methods with dispersion span 0.49 eV, or 19% of r²SCAN+rVV10's value."}, {"quantity": "adsorption energy", "definition": "The energy of the path's start less that of the reactants apart. It's negative where the gas binds, before it reacts. Only places near the reacting sites were searched.", "eV": {"r²SCAN+rVV10": -0.4, "HSE06-D3(BJ)": -0.49, "rev-vdW-DF2": -0.34, "RPBE": 0.23, "ωB97M-V": -0.43}, "agreement": "The slab's 4 methods with dispersion agree on the sign, and span 0.15 eV, or 37% of r²SCAN+rVV10's value. RPBE, without dispersion, has the opposite sign to r²SCAN+rVV10."}, {"quantity": "reaction energy", "definition": "The energy of the products apart less that of the reactants apart. It's negative where the step releases energy. The surface after was relaxed from this path's end, and may not be in its lowest form.", "eV": {"r²SCAN+rVV10": 2.19, "HSE06-D3(BJ)": 2.09, "rev-vdW-DF2": 1.76, "RPBE": 1.26, "ωB97M-V": 2.04}, "agreement": "The slab's 4 methods with dispersion agree on the sign, and span 0.43 eV, or 20% of r²SCAN+rVV10's value. RPBE, without dispersion, has the same sign as r²SCAN+rVV10."}, {"quantity": "reaction energy before anything leaves", "definition": "The energy of the path's end less that of the reactants apart.", "eV": {"r²SCAN+rVV10": 0.35, "HSE06-D3(BJ)": 0.31, "rev-vdW-DF2": 0.21, "RPBE": 0.61, "ωB97M-V": 0.24}, "agreement": "The slab's 4 methods with dispersion agree on the sign, and span 0.14 eV, or 40% of r²SCAN+rVV10's value. RPBE, without dispersion, has the same sign as r²SCAN+rVV10."}, {"quantity": "desorption energy of what leaves", "definition": "The energy of the products apart less that of the path's end. It includes the surface's relaxation afterwards, and no barrier to it was searched for.", "eV": {"r²SCAN+rVV10": 1.84, "HSE06-D3(BJ)": 1.79, "rev-vdW-DF2": 1.55, "RPBE": 0.65, "ωB97M-V": 1.8}, "agreement": "The slab's 4 methods with dispersion agree on the sign, and span 0.29 eV, or 16% of r²SCAN+rVV10's value. RPBE, without dispersion, has the same sign as r²SCAN+rVV10."}, {"quantity": "reaction energy once the surface has settled", "definition": "The same equation's energy, with the surface after in the lowest form that a separate search found for the ligand on that atom. It was relaxed by DFT, at a cutoff of 570 eV throughout, and no path to it was calculated. This record's doubts don't cover that form.", "eV": {"r²SCAN+rVV10": 0.85, "rev-vdW-DF2": 0.76, "RPBE": 0.97, "HSE06-D3(BJ)": 0.75, "ωB97M-V": 0.79}, "agreement": "The slab's 4 methods with dispersion agree on the sign, and span 0.10 eV, or 12% of r²SCAN+rVV10's value. RPBE, without dispersion, has the same sign as r²SCAN+rVV10."}], "rate_constants": {"about": "log₁₀ of rates in s⁻¹ over one saddle at one site, by harmonic transition-state theory. Each takes its method's energies, and r²SCAN+rVV10's quantum vibrations of the atoms that the zero-point terms cover, with those under 50 cm⁻¹ raised to that. The spread is that of the methods with dispersion. It isn't the whole error, since tunnelling, other paths, anharmonic motion and the other atoms' entropy are left out. None is given where a barrier is too low for the theory, or from a molecule that the method binds by under 3kT. They haven't been checked against measurements, and aren't rates of growth or etching.", "tables": [{"of": "From the path's start over the saddle. The molecule can desorb instead, so this doesn't rank gases by how readily they react. The products lie above this saddle, so the whole step can be far slower.", "rates": [{"celsius": 150, "log10_per_second": {"r²SCAN+rVV10": -3.8, "HSE06-D3(BJ)": -5.0, "rev-vdW-DF2": -3.5, "RPBE": null, "ωB97M-V": -3.5}, "spread_in_decades": 1.5}, {"celsius": 250, "log10_per_second": {"r²SCAN+rVV10": -0.6, "HSE06-D3(BJ)": -1.5, "rev-vdW-DF2": -0.3, "RPBE": null, "ωB97M-V": -0.3}, "spread_in_decades": 1.2}, {"celsius": 350, "log10_per_second": {"r²SCAN+rVV10": 1.6, "HSE06-D3(BJ)": 0.8, "rev-vdW-DF2": 1.9, "RPBE": null, "ωB97M-V": 1.8}, "spread_in_decades": 1.1}]}, {"of": "Backwards from the path's end over the saddle. The molecule can desorb instead, so this doesn't rank gases by how readily they react.", "rates": [{"celsius": 150, "log10_per_second": {"r²SCAN+rVV10": 3.6, "HSE06-D3(BJ)": 3.0, "rev-vdW-DF2": 1.6, "RPBE": -3.4, "ωB97M-V": 3.0}, "spread_in_decades": 2.0}, {"celsius": 250, "log10_per_second": {"r²SCAN+rVV10": 5.1, "HSE06-D3(BJ)": 4.6, "rev-vdW-DF2": 3.5, "RPBE": -0.6, "ωB97M-V": 4.6}, "spread_in_decades": 1.6}, {"celsius": 350, "log10_per_second": {"r²SCAN+rVV10": 6.1, "HSE06-D3(BJ)": 5.7, "rev-vdW-DF2": 4.7, "RPBE": 1.3, "ωB97M-V": 5.7}, "spread_in_decades": 1.4}]}]}, "states": {"about": "All of these are r²SCAN+rVV10's, unless a key names another method. An atom's number is its place in the cell, and a bonded neighbour is any atom within about 1.3 times the sum of the covalent radii, which at a saddle can be a mere contact. Energies count from the surface before the step, with any arriving gas far away. An imaginary wavenumber is from DFT's curvature along a direction that the optimiser's model gave, so its size is a lower limit. Stiff vibrations are the harmonic ones above 1300 cm⁻¹, of the atoms around the reacting bonds alone. A slab's gap and edges are those of the whole thin slab at its k-points, surface states and underside included, so they aren't the material's own. Where a molecule has no bound empty level, its LUMO is a state of its box. The dipole is the whole cell's, and is positive where its positive end is on top. A bond is called parted once it's over a fifth longer than at first, so its atoms can still be bonded neighbours.", "in_order": [{"state": "the surface before the step", "is": "a minimum", "lengths_Å": {"F120–Al92": 1.84, "F120–Al104": 1.76}, "bonded_neighbours_Å": {"Al92": "F114 1.84, F120 1.84, F107 1.84, O79 1.88, O82 1.88, O76 1.88", "Al104": "F113 1.76, F116 1.76, F120 1.76, O79 1.92, O74 1.92, O73 1.92", "F120": "Al104 1.76, Al92 1.84"}, "bader_charges_e": {"Al92": 2.62, "Al104": 2.62, "F120": -0.89}, "gap_eV": {"r²SCAN+rVV10": 7.71, "HSE06-D3(BJ)": 8.7}, "band_edges_from_the_vacuum_eV": {"r²SCAN+rVV10": {"highest_filled": -9.32, "lowest_empty": -1.61}, "HSE06-D3(BJ)": {"highest_filled": -10.19, "lowest_empty": -1.5}}, "dipole_e_Å": -0.04}, {"state": "the arriving gas", "is": "a molecule of AlC₃H₉", "lengths_Å": {"Al127–C132": 1.95}, "stiff_vibrations_per_cm": [1442, 1447, 3005, 3070, 3099], "bonded_neighbours_Å": {"Al127": "C128 1.95, C132 1.95, C136 1.95", "C132": "H134 1.09, H133 1.09, H135 1.10, Al127 1.95"}, "bader_charges_e": {"Al127": 2.35, "C132": -0.75}, "homo_lumo_gap_eV": {"r²SCAN+rVV10": 5.76, "HSE06-D3(BJ)": 6.42}}, {"state": "the path's start", "is": "a minimum", "energy_eV": -0.4, "lengths_Å": {"C132–Al104": 3.79, "Al127–F120": 2.81, "Al127–C132": 1.96, "F120–Al92": 1.88, "F120–Al104": 1.77}, "stiff_vibrations_per_cm": [1444, 1450, 3003, 3068, 3103], "bonded_neighbours_Å": {"Al92": "F114 1.84, F107 1.85, F120 1.88, O79 1.88, O76 1.88, O82 1.88", "Al104": "F113 1.75, F116 1.76, F120 1.77, O74 1.92, O73 1.92, O79 1.92", "F120": "Al104 1.77, Al92 1.88", "Al127": "C128 1.95, C136 1.96, C132 1.96", "C132": "H135 1.09, H134 1.09, H133 1.10, Al127 1.96"}, "bader_charges_e": {"Al92": 2.62, "Al104": 2.62, "F120": -0.9, "Al127": 2.36, "C132": -0.75, "sum over the atoms from the gas": 0.03}, "gap_eV": {"r²SCAN+rVV10": 4.72, "HSE06-D3(BJ)": 5.45}, "dipole_e_Å": -0.14}, {"state": "the saddle", "is": "a saddle", "energy_eV": 1.01, "lengths_Å": {"C132–Al104": 2.06, "Al127–F120": 1.99, "Al127–C132": 2.16, "F120–Al92": 2.12, "F120–Al104": 1.76}, "angles_deg": {"Al127–C132–Al104": 83, "F120–Al104–C132": 95, "C132–Al127–F120": 86, "Al92–F120–Al127": 130, "Al104–F120–Al127": 96}, "imaginary_wavenumber_per_cm": 77, "stiff_vibrations_per_cm": [1437, 1460, 2981, 3039, 3093], "bonded_neighbours_Å": {"Al92": "O79 1.77, O76 1.84, O82 1.85, F114 1.86, F107 1.90, F120 2.12", "Al104": "F113 1.68, F116 1.69, F120 1.76, C132 2.06", "F120": "Al104 1.76, Al127 1.99, Al92 2.12", "Al127": "C128 1.93, C136 1.93, C132 2.16, F120 1.99", "C132": "H133 1.09, H135 1.09, H134 1.10, Al104 2.06, Al127 2.16"}, "bader_charges_e": {"Al92": 2.61, "Al104": 2.6, "F120": -0.95, "Al127": 2.4, "C132": -0.94}, "gap_eV": {"r²SCAN+rVV10": 6.13, "HSE06-D3(BJ)": 6.78}, "dipole_e_Å": 0.9, "other_bonds_since_the_reactants": "O73–Al104, O74–Al104 and O79–Al104 parted"}, {"state": "the path's end", "is": "a minimum", "energy_eV": 0.35, "lengths_Å": {"C132–Al104": 1.91, "Al127–F120": 1.87, "Al127–C132": 3.86, "F120–Al92": 2.78, "F120–Al104": 1.78}, "stiff_vibrations_per_cm": [1444, 1447, 3028, 3098, 3102], "bonded_neighbours_Å": {"Al92": "O79 1.70, O76 1.79, O82 1.79, F114 1.83, F107 2.38", "Al104": "F113 1.71, F116 1.72, F120 1.78, C132 1.91", "F120": "Al104 1.78, Al127 1.87", "Al127": "F120 1.87, F107 1.87, C128 1.93, C136 1.93", "C132": "H134 1.09, H133 1.09, H135 1.09, Al104 1.91"}, "bader_charges_e": {"Al92": 2.59, "Al104": 2.55, "F120": -0.93, "Al127": 2.45, "C132": -0.79}, "gap_eV": {"r²SCAN+rVV10": 5.86, "HSE06-D3(BJ)": 6.6}, "dipole_e_Å": 0.72, "other_bonds_since_the_reactants": "F107–Al127 formed, and O73–Al104, O74–Al104, O79–Al104 and Al92–F107 parted"}, {"state": "the surface after the step", "is": "a minimum", "lengths_Å": {"C132–Al104": 1.91}, "stiff_vibrations_per_cm": [1443, 1445, 3034, 3106, 3115], "bonded_neighbours_Å": {"Al92": "O79 1.75, O76 1.82, O82 1.86, F107 1.86, F114 1.87", "Al104": "F113 1.70, F116 1.73, F122 1.81, C132 1.91", "C132": "H135 1.09, H133 1.09, H134 1.09, Al104 1.91"}, "bader_charges_e": {"Al92": 2.61, "Al104": 2.54, "C132": -0.8}, "gap_eV": {"r²SCAN+rVV10": 6.56, "HSE06-D3(BJ)": 7.55}, "band_edges_from_the_vacuum_eV": {"r²SCAN+rVV10": {"highest_filled": -7.77, "lowest_empty": -1.22}, "HSE06-D3(BJ)": {"highest_filled": -8.68, "lowest_empty": -1.13}}, "dipole_e_Å": 0.68, "other_bonds_since_the_reactants": "Al104–F122 formed, and O73–Al104, O74–Al104, O79–Al104 and Al96–F122 parted"}, {"state": "the leaving gas", "is": "a molecule of AlC₂H₆F", "lengths_Å": {"Al127–F120": 1.66}, "bonded_neighbours_Å": {"F120": "Al127 1.66", "Al127": "F120 1.66, C128 1.94, C136 1.94"}, "bader_charges_e": {"F120": -0.89, "Al127": 2.41}, "homo_lumo_gap_eV": {"r²SCAN+rVV10": 6.15, "HSE06-D3(BJ)": 6.7}}]}, "structures": {"about": "Positions in Å of the reacting groups and the atoms that hold them, with the vacuum along +z. The minima and saddles are r²SCAN+rVV10's. The slab is periodic in its plane, so two bonded atoms may be printed a cell apart.", "the path's start": "O73 13.69 0.96 10.25; O74 12.85 -1.44 10.24; O76 9.20 2.52 10.24; O79 11.19 0.48 10.25; O82 11.95 3.22 10.24; Al92 10.78 2.08 11.15; Al104 12.58 -0.01 11.48; F107 10.66 3.51 12.31; F113 14.10 -0.32 12.30; F114 9.61 1.23 12.29; F116 11.54 -1.16 12.30; F120 12.09 1.46 12.34; Al127 11.97 1.69 15.14; C128 13.03 3.33 15.24; H129 13.93 3.29 14.62; H130 12.48 4.24 14.98; H131 13.38 3.45 16.27; C132 12.89 -0.03 15.26; H133 13.01 -0.28 16.32; H134 12.34 -0.87 14.82; H135 13.89 -0.01 14.83; C136 10.02 1.78 15.30; H137 9.51 0.86 14.99; H138 9.76 1.94 16.35; H139 9.58 2.61 14.74", "the saddle": "O73 13.73 1.00 10.25; O74 12.86 -1.49 10.28; O76 9.17 2.53 10.22; O79 11.14 0.51 10.24; O82 11.96 3.22 10.24; Al92 10.76 2.06 11.01; Al104 12.63 -0.17 12.53; F107 10.69 3.46 12.30; F113 14.28 -0.44 12.34; F114 9.64 1.25 12.27; F116 11.33 -1.22 12.33; F120 12.15 1.53 12.52; Al127 12.04 1.73 14.50; C128 13.48 2.87 15.06; H129 14.42 2.69 14.53; H130 13.24 3.93 14.93; H131 13.67 2.72 16.13; C132 12.70 -0.32 14.59; H133 11.84 -0.51 15.24; H134 13.00 -1.35 14.33; H135 13.55 0.01 15.19; C136 10.21 1.79 15.12; H137 9.61 0.93 14.82; H138 10.20 1.83 16.21; H139 9.69 2.68 14.76", "the path's end": "O73 13.73 1.01 10.21; O74 12.88 -1.53 10.18; O76 9.17 2.55 10.20; O79 11.14 0.45 10.17; O82 11.95 3.19 10.33; Al92 10.75 1.96 10.83; Al104 12.68 -0.31 13.37; F107 10.87 3.53 12.63; F113 14.11 -0.37 12.43; F114 9.73 1.34 12.22; F116 11.52 -1.12 12.40; F120 12.16 1.39 13.16; Al127 11.35 2.69 14.22; C128 12.76 3.68 15.11; H129 13.75 3.47 14.70; H130 12.61 4.76 15.02; H131 12.77 3.45 16.18; C132 12.81 -0.74 15.23; H133 11.85 -0.61 15.74; H134 13.11 -1.78 15.36; H135 13.54 -0.12 15.74; C136 9.78 1.95 15.07; H137 9.60 0.91 14.82; H138 9.85 2.02 16.16; H139 8.88 2.50 14.77"}, "notes_on_the_results": {"doubts": ["By the surface after the step, Al104 has lost 3 further bonds and risen 1.8 Å. So this path also pulls that atom from its site, and says little about the step at a more open one.", "This path leaves the surface 1.34 eV above its lowest form, so its reaction energy, and any rise to its products, overstate what the exchange has to cost."]}, "run_times": ["search for a molecule's low forms with the learned potential OrbMol-v2, 2 runs (10 to 13 atoms): 18 s each on 8 vCPUs (AMD EPYC).", "search for the step's paths with the learned potential PET-MAD and D3(BJ) (139 atoms): 4,024 s on 16 vCPUs (Intel Xeon).", "r²SCAN+rVV10 relaxation, with the learned potential PET-MAD choosing the steps, 6 runs (126 to 139 atoms): 30 to 236 s each on 16 vCPUs (AMD EPYC, Intel Xeon).", "r²SCAN+rVV10 single point, with a search for lower electronic states, 9 runs (126 to 139 atoms): 41 to 111 s each on 16 vCPUs (AMD EPYC, Intel Xeon).", "r²SCAN+rVV10 relaxation of a molecule in the DFT code, with the learned potential PET-MAD choosing the steps, 3 runs (10 to 13 atoms): 21 to 54 s each on 8 vCPUs (AMD EPYC).", "r²SCAN+rVV10 single point of a molecule in the DFT code, with a search for lower electronic states, 5 runs (10 to 13 atoms): 26 to 50 s each on 8 vCPUs (AMD EPYC).", "r²SCAN+rVV10 search for saddles and their ends in the DFT code, with the learned potential PET-MAD choosing the steps (139 atoms): 535 s on 16 vCPUs (Intel Xeon).", "rev-vdW-DF2 single point of a molecule in the DFT code, with a search for lower electronic states, 4 runs (10 to 13 atoms): 19 to 33 s each on 8 vCPUs (AMD EPYC).", "RPBE single point of a molecule in the DFT code, with a search for lower electronic states, 4 runs (10 to 13 atoms): 11 to 21 s each on 8 vCPUs (AMD EPYC).", "HSE06-D3(BJ) single point of a molecule in the DFT code, with a search for lower electronic states, 4 runs (10 to 13 atoms): 29 to 46 s each on 8 vCPUs (AMD EPYC).", "ωB97M-V single point of a molecule in the DFT code, with a search for lower electronic states, 2 runs (10 to 13 atoms): 88 to 118 s each on 8 vCPUs (AMD EPYC).", "rev-vdW-DF2 single point, with a search for lower electronic states, 3 runs (126 to 129 atoms): 29 to 68 s each on 16 vCPUs (AMD EPYC).", "RPBE single point, with a search for lower electronic states, 3 runs (126 to 129 atoms): 22 to 38 s each on 16 vCPUs (AMD EPYC).", "HSE06-D3(BJ) single point, with a search for lower electronic states, 3 runs (126 to 129 atoms): 12 to 16 s each on one H200.", "ωB97M-V single point, with a search for lower electronic states (126 atoms): 22 s on one H100.", "rev-vdW-DF2 single points on 4 structures in the DFT code, with a search for lower electronic states (139 atoms): 217 s on 16 vCPUs (AMD EPYC).", "RPBE single points on 4 structures in the DFT code, with a search for lower electronic states (139 atoms): 369 s on 16 vCPUs (Intel Xeon).", "HSE06-D3(BJ) single points on 4 structures in the DFT code, with a search for lower electronic states (139 atoms): 50 s on one H200.", "ωB97M-V single points on 4 structures in the DFT code, with a search for lower electronic states (139 atoms): 109 s on one H200.", "r²SCAN+rVV10 force constants by finite differences in the DFT code, 5 runs (126 to 139 atoms): 479 to 1,894 s each on 16 vCPUs (AMD EPYC, Intel Xeon).", "r²SCAN+rVV10 force constants by finite differences in the DFT code, 2 runs (10 to 13 atoms): 127 to 297 s each on 8 vCPUs (AMD EPYC).", "search for bound states with the learned potential PET-MAD and D3(BJ) (139 atoms): 266 s on 16 vCPUs (Intel Xeon).", "ωB97M-V single point, with a search for lower electronic states, 2 runs (126 to 129 atoms): 25 to 27 s each on one H200.", "search for low forms with the learned potential PET-MAD and D3(BJ) (129 atoms): 1,367 s on 16 vCPUs (AMD EPYC).", "r²SCAN+rVV10 relaxation of a molecule in the DFT code, with the learned potential OrbMol-v2 choosing the steps, 2 runs (10 to 13 atoms): 20 to 28 s each on 16 vCPUs (AMD EPYC).", "a run of the DFT code that needed more memory, 2 runs (10 to 13 atoms): 31 to 49 s each on 8 vCPUs (AMD EPYC).", "ωB97M-V single point of a molecule in the DFT code, with a search for lower electronic states, 2 runs (10 to 13 atoms): 19 s each on one H200."]}